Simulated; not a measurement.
{"formula": "SrAgAs", "space_group": "P2_1/m", "property": "orbital make-up of the electronic states", "method": {"name": "r²SCAN, with Löwdin's projections of the states", "program": "our DFT code", "known_error": "In our tests on 61 crystals, our DFT code and VASP agreed within 0.05 eV on a centre and 1 point on a share nine times in ten, but another choice of orbitals often changes a share by 10 to 60% of itself, and typically moves a centre by 0.1 eV, or by 0.3 for an early metal's d and 0.7 for a metal's p."}, "notes": ["Our DFT code projects the states on free atoms' orbitals, made orthogonal by Löwdin's method, and our own script averages over energy, so counts and shares are approximate.", "A shell's centre is the mean energy of the middle 80% of its filled states, over all its element's atoms, and its marks are the means around their 10% and 90% points. Its count includes its share of the bonds, so a formally empty shell has one too.", "Energies are from the Fermi level, and states are counted down to −12 eV, or −17 for As 4s and As 4p. A shell may have gaps between its marks, so its centre is a mean and needn't be a level. Weight in a distant band can pull a mark far out, and the centre too.", "Densities of states are of both spins, and are converged to about 5%, except beside narrow peaks and in dips. Those at the Fermi level are averaged over about 0.1 eV, so beside a steep edge they take in its tail.", "The rest of the states lies in shells that aren't named, such as most elements' outer s, or in no orbital, as between the atoms. Most metals' empty p shells aren't projected on, so their neighbours' counts and shares take in part of that weight.", "The empty d shell of Sr is projected on for the shares, and not for the counts.", "The d shell of Sr is wide enough to take in part of the neighbours' states, so its weight at the Fermi level can be too high."], "caution": "The crystal's structure or ground state is in some doubt; see the notes after the results.", "values": {"filled_shells": {"Ag 4d": {"electrons_per_atom": 9.9, "centre_eV": -4.86, "lower_mark_eV": -5.4, "upper_mark_eV": -3.8}, "As 4s": {"electrons_per_atom": 1.8, "centre_eV": -10.73, "lower_mark_eV": -11.0, "upper_mark_eV": -7.9}, "As 4p": {"electrons_per_atom": 4.6, "centre_eV": -2.41, "lower_mark_eV": -5.1, "upper_mark_eV": -1.1}}, "states_at_the_fermi_level_per_eV_per_atom": 0.001, "mean_states_per_eV_per_atom_in_ranges_from_the_fermi_level": {"−1.5 to 0 eV": 0.35, "−0.3 to 0 eV": 0.012, "0 to 0.3 eV": 0.003, "0 to 1.5 eV": 0.17}, "shares_at_the_fermi_level_percent": {"As 4p": 68, "Ag 4d": 12, "Sr 4d": 9, "As 4s": 4, "the rest": 8}, "states_at_the_fermi_level_per_eV_per_atom_of_its_element": {"Sr 4d": 0.0, "Ag 4d": 0.001, "As 4s": 0.0, "As 4p": 0.003}}, "structure": {"cell": {"a": 7.509, "b": 4.486, "c": 12.744, "beta": 90.33}, "sites": [["Sr", "2e", 0.0198, 0.25, 0.1256], ["Sr", "2e", 0.1626, 0.25, 0.4209], ["Sr", "2e", 0.5204, 0.25, 0.2014], ["Ag", "2e", 0.1519, 0.25, 0.7059], ["Ag", "2e", 0.5052, 0.25, 0.5895], ["Ag", "2e", 0.6535, 0.25, 0.9567], ["As", "2e", 0.2671, 0.25, 0.9254], ["As", "2e", 0.7397, 0.25, 0.4091], ["As", "2e", 0.7693, 0.25, 0.7479]], "relaxed_in": "r²SCAN", "starting_structure": "a calculated one from the Alexandria database"}, "ground_state": {"method": "r²SCAN", "program": "our DFT code", "energy_above_hull_meV_per_atom": 49, "magnetic_order": "none"}, "notes_on_the_results": {"notes": ["Within 1.5 eV of the Fermi level the density of states, per eV and atom and averaged over about 0.1 eV, is highest (0.96) at −1.45 eV. It stays above half of that from −2.38 to −1.07 eV, which reaches beyond those 1.5 eV. Within 1.5 eV of the Fermi level it is lowest (0.001) at +0.05 eV.", "The remaining notes are on the crystal's structure and ground state.", "The crystal lies 49 meV per atom above another structure of this formula, a measured one (COD 7209311) in space group P6_3/mmc.", "The ground state's bands, in r²SCAN, touch or overlap only slightly, and that functional can close a real gap."]}, "run_times": {"this_property": ["Our DFT code, r²SCAN single point with density of states, 2 runs (18 atoms, 84 k-points, 810-point k-mesh for the density of states): 2.4 to 3.2 min each on 16 vCPUs (Intel Xeon).", "Of these, the runs added for the analysis of the shells (methods run: r²SCAN) used 52 vCPU-minutes.", "Of these, the runs added for the analysis of the Fermi level (methods run: r²SCAN) used 38 vCPU-minutes.", "A calculation may also rest on runs that weren't added for it."]}}